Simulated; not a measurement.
{"material": "amorphous B₀.₈Mg₀.₂O₁.₄ on GaN", "family": "amorphous insulators on GaN and silicon carbide", "design": {"channel": "GaN", "host": "B", "guest": "Mg", "share": 0.2, "nitrogen": 0}, "what": "one cell of amorphous B₀.₈Mg₀.₂O₁.₄", "formula": "Mg11B44O77", "method": "Quenched from the melt with the learned potential PET-MAD, which also gave the vibrations, and relaxed with its cell in r²SCAN (our DFT code). The gap with vibrations is from one snapshot, so its difference from the gap at rest is noisy. A gap is at Γ. It passes over one filled level for every 20 anions, and up to as many empty ones that are spread over fewer than ten atoms. The optical permittivity is from r²SCAN in VASP.", "check_against_measurements": {"summary": "Barriers for holes were compared with 18 photoemission values from three groups, mostly of simple oxides on GaN. A change of insulator within one group's values was 0.63 eV off, against 1.03 eV for predicting no change, but among the metal oxides alone it was hardly better than predicting no change. Barriers for electrons failed the same check (1.6 eV off, no better than no change), and oxynitrides, the interface's own dipole and the other properties are unchecked.", "properties": {"barrier for holes": {"bar": "missed, with an error in a change of 0.63 eV, where 0.5 was allowed and predicting no change gives 1.03", "least_change_taken_as_resolved": "0.65 eV"}}, "failed": {"barrier for electrons": "an error in a change of 1.63 eV, against a bar of 0.50 and 1.60 for predicting no change"}}, "known_limit": "Against 12 measured cases on GaN and SiC, ten of this method's conduction edges were within about 0.8 eV, as often high as low. MgO's was about 3 eV too low, and that of an oxide of Al and Ti 1.5 eV too high. So a change in the barrier for electrons between insulators was no better than predicting none.", "caveats": ["By our own rule, a cell is partly crystallised if its cations' strongest Bragg peak is over half a perfect crystal's. Glassy ones have 0.15 to 0.4 of it, and some lie between.", "The hybrid's gaps of these glasses can miss those of real films by about 2 eV either way. Silica's is 9.9 eV against a measured 8.9 (Afanas'ev and Stesmans, 2000), and MgO's barriers on GaN are 2.3 eV for holes and 0.1 for electrons, against a measured 1.2 and 2.8 (Supardan and colleagues, 2019)."], "quench_ps": 14.4, "partly_crystallised": false, "density_g_cm3": 1.984, "optical_permittivity_zz": 2.206, "gap_ev": {"r2scan": 5.492, "hse06": 6.581, "dielectric_dependent_pbe0": 9.38, "dielectric_dependent_pbe0_with_vibrations": 9.061}, "cations": {"B": {"anions_around": 3.114, "median_bond_angstrom": 1.378}, "Mg": {"anions_around": 5.182, "median_bond_angstrom": 2.05}}, "largest_force_left_ev_angstrom": 0.015, "structure_from_learned_potential": {"lattice_angstrom": [[12.074, 0.0, 0.0], [0.0, 12.074, 0.0], [0.0, 0.0, 12.074]], "sites_fractional": [["O", 0.0418, 0.6113, 0.2896], ["O", 0.1536, 0.7937, 0.6119], ["O", 0.7871, 0.8784, 0.381], ["B", 0.8565, 0.3264, 0.3261], ["B", 0.1665, 0.6566, 0.0092], ["Mg", 0.8305, 0.4172, 0.5661], ["O", 0.7668, 0.807, 0.5661], ["O", 0.0901, 0.0745, 0.4058], ["B", 0.4448, 0.8995, 0.7019], ["O", 0.5918, 0.5978, 0.9874], ["B", 0.4472, 0.1399, 0.4026], ["Mg", 0.3713, 0.7875, 0.9278], ["O", 0.3068, 0.9582, 0.9634], ["B", 0.0566, 0.1222, 0.668], ["Mg", 0.8915, 0.701, 0.5625], ["O", 0.3209, 0.4546, 0.8374], ["B", 0.6472, 0.5429, 0.6686], ["Mg", 0.6442, 0.7929, 0.6747], ["O", 0.9744, 0.8111, 0.6924], ["B", 0.14, 0.6233, 0.2122], ["B", 0.604, 0.7086, 0.989], ["B", 0.2756, 0.5294, 0.5161], ["O", 0.4478, 0.2477, 0.3655], ["Mg", 0.4428, 0.9485, 0.4993], ["O", 0.0449, 0.0385, 0.5966], ["O", 0.5266, 0.9731, 0.1878], ["B", 0.2504, 0.1343, 0.0904], ["O", 0.4844, 0.8657, 0.3617], ["O", 0.8888, 0.2248, 0.3625], ["O", 0.8809, 0.9866, 0.0776], ["O", 0.6762, 0.9703, 0.5113], ["O", 0.2135, 0.5503, 0.9645], ["O", 0.5024, 0.8474, 0.6197], ["O", 0.7296, 0.4652, 0.688], ["O", 0.8126, 0.4032, 0.3966], ["Mg", 0.3017, 0.4484, 0.0917], ["O", 0.2566, 0.7235, 0.0516], ["B", 0.9894, 0.2975, 0.6099], ["Mg", 0.0732, 0.4744, 0.9982], ["B", 0.9307, 0.2565, 0.1639], ["O", 0.0902, 0.6156, 0.1], ["O", 0.8835, 0.3499, 0.2174], ["B", 0.8152, 0.5265, 0.3865], ["B", 0.1417, 0.2768, 0.1414], ["O", 0.3298, 0.1477, 0.012], ["O", 0.3623, 0.0683, 0.3948], ["O", 0.9017, 0.0605, 0.4688], ["O", 0.62, 0.0174, 0.019], ["O", 0.8877, 0.851, 0.2172], ["B", 0.896, 0.0917, 0.0416], ["O", 0.726, 0.1433, 0.4245], ["B", 0.9673, 0.0605, 0.8437], ["O", 0.5586, 0.5414, 0.6027], ["O", 0.2066, 0.4462, 0.5917], ["B", 0.2134, 0.9471, 0.0476], ["B", 0.512, 0.5186, 0.967], ["O", 0.8599, 0.782, 0.8479], ["O", 0.7157, 0.7462, 0.9766], ["B", 0.3356, 0.064, 0.9311], ["O", 0.6893, 0.6358, 0.7231], ["O", 0.6843, 0.8595, 0.8164], ["B", 0.8405, 0.1419, 0.4234], ["O", 0.3067, 0.1684, 0.6582], ["O", 0.8858, 0.268, 0.6007], ["B", 0.6514, 0.0695, 0.4628], ["O", 0.9399, 0.113, 0.9402], ["O", 0.0848, 0.5611, 0.6994], ["O", 0.539, 0.0914, 0.4584], ["B", 0.9154, 0.856, 0.7844], ["B", 0.8261, 0.9272, 0.1565], ["O", 0.0823, 0.2309, 0.6263], ["O", 0.9395, 0.7572, 0.386], ["B", 0.2352, 0.7824, 0.1493], ["B", 0.8694, 0.8261, 0.3255], ["O", 0.4376, 0.4104, 0.6882], ["O", 0.8894, 0.5915, 0.7085], ["O", 0.1595, 0.3611, 0.0725], ["B", 0.0898, 0.8222, 0.6994], ["O", 0.8091, 0.5745, 0.2898], ["Mg", 0.9144, 0.5545, 0.1774], ["O", 0.1314, 0.8606, 0.7971], ["B", 0.7819, 0.5586, 0.7584], ["B", 0.295, 0.559, 0.8786], ["B", 0.7509, 0.798, 0.8828], ["O", 0.0689, 0.6658, 0.4851], ["O", 0.3442, 0.4014, 0.2906], ["O", 0.0417, 0.117, 0.7792], ["O", 0.4489, 0.8764, 0.8094], ["Mg", 0.219, 0.1303, 0.3423], ["O", 0.8312, 0.5668, 0.4905], ["O", 0.5217, 0.7837, 0.9969], ["O", 0.9089, 0.4903, 0.0298], ["B", 0.9856, 0.5542, 0.7549], ["B", 0.2659, 0.4841, 0.3112], ["O", 0.3402, 0.6526, 0.8493], ["B", 0.0174, 0.0595, 0.4836], ["B", 0.5059, 0.9159, 0.2746], ["O", 0.2296, 0.5186, 0.4084], ["O", 0.1758, 0.0533, 0.0878], ["O", 0.2553, 0.8913, 0.1474], ["B", 0.4597, 0.4826, 0.604], ["O", 0.3892, 0.498, 0.5193], ["B", 0.7486, 0.8841, 0.4876], ["O", 0.9834, 0.5014, 0.8557], ["O", 0.4413, 0.4836, 0.0417], ["O", 0.3703, 0.0929, 0.8291], ["O", 0.8685, 0.1828, 0.1078], ["O", 0.3852, 0.9911, 0.6576], ["O", 0.1236, 0.8916, 0.9916], ["O", 0.0418, 0.2409, 0.1768], ["O", 0.19, 0.7272, 0.2362], ["B", 0.1053, 0.4735, 0.6291], ["B", 0.1626, 0.6985, 0.5495], ["B", 0.4271, 0.4449, 0.7976], ["O", 0.2554, 0.6401, 0.5566], ["B", 0.6264, 0.9798, 0.1192], ["O", 0.2343, 0.2127, 0.1777], ["O", 0.2212, 0.5295, 0.2166], ["O", 0.9173, 0.9649, 0.8097], ["O", 0.5173, 0.4745, 0.857], ["O", 0.1071, 0.7095, 0.92], ["O", 0.7896, 0.5336, 0.8715], ["O", 0.0113, 0.4126, 0.6021], ["O", 0.7162, 0.9382, 0.1772], ["B", 0.3502, 0.3093, 0.3603], ["B", 0.1195, 0.8211, 0.9057], ["O", 0.2594, 0.2745, 0.4166], ["Mg", 0.5669, 0.9169, 0.9107], ["B", 0.0233, 0.6784, 0.3796], ["B", 0.3498, 0.0875, 0.7155], ["B", 0.884, 0.5096, 0.9237], ["Mg", 0.2422, 0.2829, 0.5788]]}, "structure_after_r2scan": {"lattice_angstrom": [[11.825, 0.03, -0.668], [0.03, 12.112, -0.128], [-0.668, -0.128, 11.579]], "sites_fractional": [["O", 0.0994, 0.6879, 0.3159], ["O", 0.1765, 0.7679, 0.6728], ["O", 0.7667, 0.8591, 0.3689], ["B", 0.8692, 0.3084, 0.3012], ["B", 0.1928, 0.6839, 0.024], ["Mg", 0.8003, 0.3987, 0.5445], ["O", 0.7608, 0.7945, 0.5622], ["O", 0.0912, 0.0425, 0.3804], ["B", 0.4238, 0.8841, 0.6605], ["O", 0.6159, 0.6272, 0.0628], ["B", 0.4413, 0.1387, 0.3918], ["Mg", 0.3724, 0.7617, 0.892], ["O", 0.3586, 0.9838, 0.9601], ["B", 0.0485, 0.1056, 0.6519], ["Mg", 0.8862, 0.6855, 0.555], ["O", 0.3344, 0.4368, 0.918], ["B", 0.6131, 0.5272, 0.6515], ["Mg", 0.6297, 0.7854, 0.6534], ["O", 0.9825, 0.7961, 0.7074], ["B", 0.1829, 0.678, 0.2357], ["B", 0.6113, 0.7261, 0.0037], ["B", 0.2365, 0.4937, 0.5456], ["O", 0.4364, 0.25, 0.3701], ["Mg", 0.4412, 0.9401, 0.4534], ["O", 0.0623, 0.0175, 0.5826], ["O", 0.5269, 0.0124, 0.1647], ["B", 0.2938, 0.1765, 0.0607], ["O", 0.4963, 0.8815, 0.315], ["O", 0.8891, 0.2078, 0.3498], ["O", 0.8837, 0.9458, 0.0643], ["O", 0.6802, 0.9656, 0.5078], ["O", 0.2099, 0.5668, 0.9859], ["O", 0.4827, 0.8325, 0.58], ["O", 0.7074, 0.4588, 0.6679], ["O", 0.8201, 0.3912, 0.3607], ["Mg", 0.3102, 0.4597, 0.1191], ["O", 0.3043, 0.7366, 0.0577], ["B", 0.9526, 0.2736, 0.6084], ["Mg", 0.0515, 0.535, 0.0557], ["B", 0.965, 0.224, 0.1589], ["O", 0.1226, 0.676, 0.1173], ["O", 0.9143, 0.3187, 0.1979], ["B", 0.8192, 0.5137, 0.3635], ["B", 0.1517, 0.3035, 0.1316], ["O", 0.3406, 0.1788, 0.9585], ["O", 0.3563, 0.0666, 0.3658], ["O", 0.9047, 0.0399, 0.4461], ["O", 0.6156, 0.0284, 0.9912], ["O", 0.8553, 0.809, 0.2029], ["B", 0.9162, 0.0502, 0.0406], ["O", 0.7214, 0.1229, 0.3939], ["B", 0.9656, 0.0435, 0.8302], ["O", 0.5073, 0.5043, 0.6046], ["O", 0.1391, 0.4233, 0.577], ["B", 0.2913, 0.9765, 0.0566], ["B", 0.5295, 0.5405, 0.0462], ["O", 0.8505, 0.7817, 0.8447], ["O", 0.7243, 0.7573, 0.9854], ["B", 0.3713, 0.082, 0.9063], ["O", 0.656, 0.6275, 0.6968], ["O", 0.6642, 0.8541, 0.8086], ["B", 0.8386, 0.1247, 0.4026], ["O", 0.2946, 0.1629, 0.6497], ["O", 0.8481, 0.2434, 0.5759], ["B", 0.6505, 0.0604, 0.4481], ["O", 0.9665, 0.0749, 0.9441], ["O", 0.0604, 0.5467, 0.7108], ["O", 0.5388, 0.0908, 0.4527], ["B", 0.9078, 0.848, 0.7783], ["B", 0.8137, 0.9048, 0.1398], ["O", 0.0532, 0.2126, 0.6044], ["O", 0.9327, 0.7548, 0.3975], ["B", 0.3087, 0.7996, 0.158], ["B", 0.8511, 0.8062, 0.3224], ["O", 0.4493, 0.4054, 0.7621], ["O", 0.8659, 0.5933, 0.7041], ["O", 0.1261, 0.4081, 0.1203], ["B", 0.0976, 0.8222, 0.7279], ["O", 0.8063, 0.5752, 0.2725], ["Mg", 0.785, 0.6441, 0.1299], ["O", 0.1302, 0.9002, 0.8152], ["B", 0.7587, 0.5587, 0.7417], ["B", 0.2901, 0.5444, 0.9079], ["B", 0.744, 0.8038, 0.8794], ["O", 0.0669, 0.6736, 0.5184], ["O", 0.335, 0.4098, 0.3055], ["O", 0.026, 0.1082, 0.7646], ["O", 0.4193, 0.8513, 0.7689], ["Mg", 0.2024, 0.113, 0.3034], ["O", 0.8299, 0.5455, 0.4782], ["O", 0.5225, 0.7887, 0.9741], ["O", 0.8837, 0.5556, 0.0455], ["B", 0.9649, 0.5594, 0.7665], ["B", 0.2662, 0.4996, 0.3308], ["O", 0.3351, 0.6165, 0.8449], ["B", 0.0242, 0.0348, 0.4617], ["B", 0.4716, 0.9337, 0.2191], ["O", 0.2144, 0.5098, 0.4255], ["O", 0.2716, 0.0821, 0.1151], ["O", 0.3593, 0.9054, 0.1502], ["B", 0.4274, 0.4421, 0.6521], ["O", 0.3311, 0.4155, 0.5808], ["B", 0.7405, 0.8728, 0.4807], ["O", 0.968, 0.5319, 0.8796], ["O", 0.4599, 0.521, 0.1215], ["O", 0.4164, 0.0758, 0.8028], ["O", 0.9026, 0.1352, 0.1183], ["O", 0.378, 0.9864, 0.6188], ["O", 0.1854, 0.9222, 0.0211], ["O", 0.0836, 0.2176, 0.1613], ["O", 0.2596, 0.7727, 0.2506], ["B", 0.0588, 0.4523, 0.6432], ["B", 0.1659, 0.6761, 0.599], ["B", 0.4402, 0.4428, 0.873], ["O", 0.2459, 0.598, 0.6066], ["B", 0.6193, 0.9998, 0.0999], ["O", 0.2639, 0.2758, 0.1103], ["O", 0.2514, 0.5734, 0.2436], ["O", 0.8981, 0.959, 0.7826], ["O", 0.5329, 0.4851, 0.9386], ["O", 0.1377, 0.7465, 0.9281], ["O", 0.7652, 0.5437, 0.8618], ["O", 0.9651, 0.3859, 0.6453], ["O", 0.7129, 0.9449, 0.1602], ["B", 0.3338, 0.3065, 0.3573], ["B", 0.1508, 0.8583, 0.9262], ["O", 0.2368, 0.262, 0.387], ["Mg", 0.5365, 0.9309, 0.8797], ["B", 0.041, 0.7047, 0.4028], ["B", 0.3576, 0.0801, 0.6879], ["B", 0.8643, 0.5444, 0.9311], ["Mg", 0.2172, 0.2715, 0.5575]]}, "run_times": ["r²SCAN and HSE06 on the channel's crystal in our DFT code (4 atoms): 11 s on 16 vCPUs (Intel Xeon).", "melt, quench and vibrations of the glass with PET-MAD, 6 runs (132 atoms): 3,527 to 3,620 s each on 4 vCPUs (AMD EPYC).", "r²SCAN relaxation of the glass in our DFT code, 6 runs (132 atoms): 134 to 739 s each on 16 vCPUs (AMD EPYC, Intel Xeon).", "levels of the glass in our DFT code, once with HSE06 and twice with dielectric-dependent PBE0, 6 runs (132 atoms): 233 to 580 s each on 16 vCPUs (AMD EPYC, Intel Xeon).", "melt and quench of the insulator on the channel with PET-MAD, 10 runs (321 atoms): 1,649 to 3,174 s each on 16 vCPUs (AMD EPYC, Intel Xeon).", "r²SCAN relaxation of the stack in our DFT code, 10 runs (411 atoms): 580 to 1,774 s each on 16 vCPUs (Intel Xeon)."]}